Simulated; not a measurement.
{"formula": "MgCd4Se5", "space_group": "I-4", "property": "point defect", "of": {"defect": "Se on Cd's site"}, "method": {"name": "HSE06 supercell at one k-point, with the atoms held where r²SCAN+rVV10 left them after a search in PBEsol, and corrected for its size", "program": "VASP 6.6.1, with our DFT code for the band gap and the permittivities, and pydefect 0.10.1 for the correction"}, "notes": ["Charges from +4 to −2 were calculated, in a supercell of 50 atoms whose images lie 9.6 Å apart. There, at one mean-value k-point, away from Γ, VASP relaxed 22 defect structures with PBEsol, and then, with r²SCAN+rVV10, the best at each charge that the defect held. A relaxation stops, often at its first step in the second functional, once it is predicted to gain under 4 meV more in the first or 8 meV in the second, and that gain is counted. One that runs out of steps may have up to 50 meV left. The size correction (after Kumagai and Oba) uses a static permittivity of 9.0.", "Only the nearest neighbours are listed, so longer bonds may be left out.", "The remaining notes are on the crystal's structure and ground state.", "The gap in r²SCAN+rVV10 is typically 20 to 30% too narrow, by our tests."], "caution": "Some of these results are doubtful; see the notes after them.", "structure": {"cell": {"a": 9.589, "c": 6.065}, "sites": [["Mg", "2a", 0, 0, 0], ["Cd", "8g", 0.1003, 0.2984, 0.5008], ["Se", "2c", 0, 0.5, 0.25], ["Se", "8g", 0.0973, 0.8044, 0.757]], "relaxed_in": "r²SCAN+rVV10", "starting_structure": "a calculated one, made by putting other elements into a structure from the Materials Project or the Crystallography Open Database and relaxing it with the learned potential PET-OMat"}, "values": {"host_band_gap_eV": 1.94, "stable_charges": [2, 1, 0, -1, -2], "transition_levels": [{"charges": "+2/+1", "above_valence_band_eV": 0.31, "below_conduction_band_eV": 1.63}, {"charges": "+1/0", "above_valence_band_eV": 0.59, "below_conduction_band_eV": 1.34}, {"charges": "0/-1", "above_valence_band_eV": 1.78, "below_conduction_band_eV": 0.16}, {"charges": "-1/-2", "above_valence_band_eV": 1.86, "below_conduction_band_eV": 0.08}]}, "ground_state": {"method": "r²SCAN+rVV10", "program": "our DFT code", "energy_above_hull_meV_per_atom": 6, "magnetic_order": "none"}, "notes_on_the_results": {"notes": ["VASP then ran HSE06 on five of the defect's structures and on the perfect cell, with the atoms held. Those are the states that were stable in r²SCAN or might become so, and the hybrid hasn't tested any other charge. The valence-band top is the perfect cell's highest level, moved by r²SCAN's step from its k-point to the true top, and the gap of 1.9 eV is HSE06's by our DFT code.", "As the Fermi level rises through the gap, the defect's charge goes from +2 to +1, then 0, then −1, then −2. (+2/+1) lies 0.31 eV above the valence-band top and 1.63 eV below the conduction-band bottom. (+1/0) lies 0.59 eV above the valence-band top and 1.34 eV below the conduction-band bottom. (0/−1) lies 1.78 eV above the valence-band top and 0.16 eV below the conduction-band bottom. (−1/−2) lies 1.86 eV above the valence-band top and 0.08 eV below the conduction-band bottom.", "Counting from the valence-band top, the study from r²SCAN+rVV10's energies, in the same gap, has (+2/+1) at 0.29 eV; (+1/0) at 0.61 eV; (0/−1) at 1.65 eV; (−1/−2) at 1.76 eV.", "At a charge of +2, it has 4 Se at 2.57 to 2.62 Å, where Cd had 4 Se at 2.64 Å. At a charge of +1, with one unpaired electron and 82% of the atoms' spin on two Se, it has 4 Se at 2.54 to 3.07 Å, where Cd had 4 Se at 2.64 Å, and lies 0.5 Å off the site. At a charge of 0, it has 3 Se at 2.56 to 2.62 Å, where Cd had 4 Se at 2.64 Å (of which 1 Se is now 3.41 Å away), and lies 0.9 Å off the site. At a charge of −1, with one unpaired electron and 60% of the atoms' spin on one Se, it has 2 Se at 2.45 to 2.87 Å and 1 Mg at 2.81 Å, where Cd had 4 Se at 2.64 Å (of which 2 Se are now 3.03 to 3.55 Å away), and lies 1.3 Å off the site, and one Se atom has moved 0.8 Å away from the defect's site. At a charge of −2, it has 2 Se at 2.48 to 2.98 Å, 1 Mg at 2.65 Å and 1 Cd at 2.77 Å, where Cd had 4 Se at 2.64 Å (of which 2 Se are now 3.64 to 3.67 Å away), and lies 1.8 Å off the site, and one Se atom has moved 1.2 Å away from the defect's site.", "That near the conduction-band bottom, and at so high a charge, (−1/−2) may not lie in the gap at all, given the error of the correction for the cell's size.", "The charge −1 is stable by only 0.04 eV, which is within this method's error, so it may not be stable at all."], "on_the_method": {"known_error": "This sort of defect wasn't checked systematically, but donors' levels deeper than 0.1 eV were 0.3 eV from measured ones on average, and anion vacancies' 0.5 eV."}}, "run_times": {"this_property": ["Our DFT code, r²SCAN single point, 2 runs (10 atoms): 7 s (32 k-points) and 14 s (160 k-points) on 4 vCPUs (AMD EPYC).", "Our DFT code, r²SCAN single point with band energies, 2 runs (10 atoms, 32 k-points): 7 s (bands at 3 k-points) and 23 s (bands at 45 k-points) on 4 vCPUs (AMD EPYC).", "Our DFT code, HSE06 single point (10 atoms, 45 k-points): 44 s on 16 vCPUs (Intel Xeon).", "Our DFT code, r²SCAN single point with band energies (10 atoms, 81 k-points, bands at 4 k-points): 11 s on 4 vCPUs (AMD EPYC).", "Our DFT code, r²SCAN DFPT Γ-point phonons, permittivity and Born charges with their ground state (10 atoms, 48 k-points, 192-point k-mesh for the density and further k-points of its own for the field's response): 6.6 min on 4 vCPUs (Intel Xeon Platinum 8488C).", "pydefect, finite-size charge corrections, 26 runs: 2 to 3 s each on 4 vCPUs, summing to 55 s.", "Its runs, timed or not, include those on the perfect crystal, and the semilocal search for the defect's structures."]}}